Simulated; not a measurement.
{"formula": "LiTl2RhBr6", "space_group": "P-3m1", "property": "refractive index and optical absorption", "method": {"name": "r²SCAN+rVV10 by independent particles, moved to HSE06's gap, without excitons, local fields, phonons or spin–orbit coupling", "program": "dft", "known_error": "In our tests on 54 crystals with direct gaps over 1.2 eV, it missed the refractive index measured below the gap by 3% on average, while Abbe numbers were about a quarter too high, and absorption near the edge was often only half the measured."}, "notes": ["If p, d or f levels of Tl form a band edge, spin–orbit coupling mixes them, which can brighten a weak or forbidden transition, though not one that parity forbids, and can shrink the spread between polarisations.", "If this gap lies between the filled and the empty d levels of Rh, excitations within that shell can absorb light far below it.", "The onsets share the error of HSE06's gap. In our tests on 13 compounds of Ru, Rh or Os without moments, to which it gave under 2.3 eV, HSE06's gap was always wider than the measured one, by 0.35 eV on average.", "In our tests on five halides of Tl or Pb, HSE06's gap with the coupling was 0.4 to 1.0 eV narrower than the measured one.", "The remaining notes are on the crystal's structure and ground state.", "In our tests on compounds of Rh, Ir, Pd, Pt or Au with oxygen or a halogen, the gap in r²SCAN+rVV10 was typically 30 to 50% narrower than HSE06's, which may itself be too wide.", "With spin–orbit coupling a gap in r²SCAN+rVV10 is usually too narrow, so it needn't be nearer the real one than the gap without."], "caution": "Some of these results are doubtful; see the notes after them.", "values": {"refractive_index_at_long_wavelengths": 2.19, "electronic_permittivity": 4.78, "refractive_index_at_589_nm": 2.3, "refractive_index_at_589_nm_by_polarisation": {"across c": 2.33, "along c": 2.25}, "birefringence_at_long_wavelengths": 0.055, "birefringence_at_589_nm": 0.07, "abbe_number": null, "onset_of_direct_absorption_at_1_per_μm_eV": 2.85, "onset_above_band_gap_eV": 0.22, "onset_of_direct_absorption_at_10_per_μm_eV": 3.62, "direct_absorption_at_589_nm_per_μm": 0, "efficiency_of_an_ideal_solar_cell_0.5_μm_thick_by_direct_absorption_percent": 5.9}, "structure": {"cell": {"a": 7.174, "c": 6.245}, "sites": [["Li", "1a", 0, 0, 0], ["Tl", "2d", "1/3", "2/3", 0.3038], ["Rh", "1b", 0, 0, 0.5], ["Br", "6i", 0.1641, 0.8359, 0.7296]], "relaxed_in": "r²SCAN+rVV10", "starting_structure": "a calculated one, made by putting other elements into a structure from the Materials Project or the Crystallography Open Database and relaxing it with the learned potential PET-OMat"}, "ground_state": {"method": "r²SCAN+rVV10", "program": "dft", "energy_above_hull_meV_per_atom": 4, "magnetic_order": "none"}, "notes_on_the_results": {"notes": ["Every transition is moved up by 1.06 eV, which makes the least direct gap 2.74 eV, as in HSE06. The band gap in HSE06 is 2.63 eV, and without phonons nothing is absorbed between the two.", "The transition across r²SCAN+rVV10's least direct gap, at M, is forbidden or nearly so: its Kane energy 2|p|²/m is under 0.01 eV. The first transition at that point whose mean Kane energy is 1 eV or more lies 2.44 eV higher.", "Some polarisation reaches 1 per μm at 2.80 eV, and at 2.88 eV all of them do, a spread of 0.08 eV. By axis, it is first reached at 2.88 eV across c and 2.80 eV along c.", "Up to 10 eV, the mean ε₂, smoothed by 0.1 eV, has peaks of 5.2 at 4.3 eV, 8.0 at 6.2 eV and 3.3 at 8.2 eV.", "The mean index rises by 0.1073 from 656 to 486 nm, for an Abbe number of 12.1, which doesn't count, since the crystal absorbs at or near those wavelengths.", "Sunlight (AM1.5G) offers 4.7 mA/cm² above the band gap of 2.63 eV, of which a film 500 nm thick on a mirror, with no reflection at its front, absorbs 2.7 by direct transitions. With only the radiative loss of a perfect absorber with that gap, a film's efficiency would be 5.9%.", "Spin–orbit coupling, which is left out, narrows the least direct gap by 0.05 eV, and may move the onsets by as much."]}, "run_times": {"this_property": ["HSE06 single point with band energies (10 atoms, 48 k-points, bands at 3 k-points): 12 s on 16 vCPUs (AMD EPYC).", "r²SCAN+rVV10 single point with independent-particle optics (10 atoms, 80 k-points, 99 bands, k·p interpolation between the k-points): 33 s on 4 vCPUs (Intel Xeon).", "r²SCAN+rVV10 single point with independent-particle optics (10 atoms, 80 k-points, 1 k-point for the optics, 24 empty bands): 18 s on 4 vCPUs (Intel Xeon).", "Together these used 6.6 vCPU-minutes."]}}